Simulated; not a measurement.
{"formula": "Cs3KS4", "space_group": "Immm", "property": "refractive index and optical absorption", "method": {"name": "r²SCAN+rVV10 by independent particles, moved to HSE06's gap, without excitons, local fields, phonons or spin–orbit coupling", "program": "dft", "known_error": "In our tests on 54 crystals with direct gaps over 1.2 eV, it missed the refractive index measured below the gap by 3% on average, while Abbe numbers were about a quarter too high, and absorption near the edge was often only half the measured."}, "notes": ["Local fields, which are strong in a molecule or a molecular ion, would lower the index most along its bonds, and can halve the birefringence.", "The onsets share the error of HSE06's gap. In our tests on 150 semiconductors to which it gave 1 to 4 eV, HSE06 missed the measured gap by 0.3 eV on average, and was up to about 1 eV too narrow in ionic ones.", "Coordinates of k are in the reciprocal axes of the conventional cell.", "The remaining notes are on the crystal's structure and ground state.", "The gap in r²SCAN+rVV10 is typically 20 to 30% too narrow, by our tests."], "structure": {"cell": {"a": 5.083, "b": 6.14, "c": 18.793}, "sites": [["Cs", "2a", 0, 0, 0], ["Cs", "4j", 0.5, 0, 0.298], ["K", "2c", 0.5, 0.5, 0], ["S", "8l", 0, 0.3281, 0.3774]], "relaxed_in": "r²SCAN+rVV10", "starting_structure": "a calculated one from the Alexandria database"}, "values": {"refractive_index_at_long_wavelengths": 1.83, "electronic_permittivity": 3.36, "refractive_index_at_589_nm": 1.9, "refractive_index_at_589_nm_by_polarisation": {"along a": 1.82, "along b": 2.04, "along c": 1.82}, "birefringence_at_long_wavelengths": 0.193, "birefringence_at_589_nm": 0.221, "abbe_number": null, "onset_of_direct_absorption_at_1_per_μm_eV": 2.8, "onset_above_band_gap_eV": 0.37, "onset_of_direct_absorption_at_10_per_μm_eV": 5.13, "direct_absorption_at_589_nm_per_μm": 0, "efficiency_of_an_ideal_solar_cell_0.5_μm_thick_by_direct_absorption_percent": 7.0}, "ground_state": {"method": "r²SCAN+rVV10", "program": "dft", "energy_above_hull_meV_per_atom": 59, "magnetic_order": "none"}, "notes_on_the_results": {"notes": ["Every transition is moved up by 0.81 eV, which makes the least direct gap 2.57 eV, as in HSE06. The band gap in HSE06 is 2.43 eV, and without phonons nothing is absorbed between the two.", "The transition across r²SCAN+rVV10's least direct gap, at a point near k = (0, 0.5, 0), is forbidden or nearly so: its Kane energy 2|p|²/m is under 0.01 eV. The first transition at that point whose mean Kane energy is 1 eV or more lies 2.77 eV higher.", "Some polarisation reaches 1 per μm at 2.62 eV, and at 2.82 eV all of them do, a spread of 0.20 eV. By axis, it is first reached at 2.62 eV along a, 2.80 eV along b and 2.82 eV along c. In between, the strongest absorption falls back to 1.4 per μm, at 2.80 eV.", "Up to 10 eV, the mean ε₂, smoothed by 0.1 eV, has peaks of 0.46 at 3.3 eV, 4.6 at 7.0 eV and 3.9 at 8.8 eV.", "The mean index rises by 0.0668 from 656 to 486 nm, for an Abbe number of 13.4, which doesn't count, since the crystal absorbs at or near those wavelengths.", "Sunlight (AM1.5G) offers 7.2 mA/cm² above the band gap of 2.43 eV, of which a film 500 nm thick on a mirror, with no reflection at its front, absorbs 3.6 by direct transitions. With only the radiative loss of a perfect absorber with that gap, a film's efficiency would be 7.0%."]}, "run_times": {"this_property": ["HSE06 single point with band energies (8 atoms, 40 k-points, bands at 5 k-points): 7 s on 16 vCPUs (Intel Xeon 6975P-C).", "r²SCAN+rVV10 single point with independent-particle optics (8 atoms, 64 k-points, 80 bands, k·p interpolation between the k-points): 51 s on 4 vCPUs (Intel Xeon).", "r²SCAN+rVV10 single point with independent-particle optics (8 atoms, 64 k-points, 1 k-point for the optics, 18 empty bands): 32 s on 4 vCPUs (Intel Xeon).", "Together these used 7.4 vCPU-minutes."]}}